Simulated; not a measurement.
{"property": "how strain changes a hop's barrier", "host": "zircon-type ZrSiO4", "formula": "ZrSiO4", "defect": "an interstitial Ga", "symbol": "Ga_i", "method": "Plane-wave PAW DFT, in a supercell of 180 sites with one k-point away from Γ, Gaussian smearing of 0.01 eV and no symmetry, at 0 K and without vibrations, dispersion or spin–orbit coupling. The starts are the lowest form and the highest saddle of the lowest path for long-range travel that a search with elastic bands had found in r²SCAN, without strain and with an older build. r²SCAN relaxed the atoms to 0.005 eV/Å without strain, and to 0.01 at each strain of the series. The saddle, to twice those forces, came from a minimum-mode search that tested its curvature and order once but not its ends, and was mostly followed by relaxations across that mode and our own Newton steps along it. HSE06 and PBEsol each moved the atoms again, without strain. Each method has its own lattice and elastic constants, and its cutoff's middle is 570 eV in r²SCAN, 510 eV in HSE06 and 510 eV in PBEsol. Each relaxed cell was searched for lower electronic states. A strained one starts from the unstrained structure and magnetic order, so another form may come lower under strain. Dipoles come from the stress less the perfect supercell's, averaged over the defect's own symmetry. Charged formation energies have Kumagai and Oba's correction, with r²SCAN's static permittivity and its slope in the strain. Their dipoles take the band edge's own slope, in place of the program's estimated offset. A barrier is a plain difference of energies.", "known_error": "This kind missed its check against measurements. The main methods missed five measured migration volumes, all small, by 93% of their mean size on average. Only one was in a host with a gap, germanium, where r²SCAN has the right sign but over twice the size. No saddle's anisotropy was checked. A migration volume can depend on the supercell's size, mostly in oxides and Ge. In r²SCAN a larger supercell changed 13 of 77 migration volumes by over 10% and 0.5 Å³, with a median of 19% among those. Ten of them were among the 32 in oxides, and two among the five in Ge.", "definitions": "Strain and stress are positive in tension. The conventional cell's a lies along x and its b in the plane of x and y, and tensors are listed as xx, yy, zz, yz, xz and xy. The elastic dipole is minus the formation energy's slope in the strain, with the atoms' chemical potentials fixed. The relaxation volume is that energy's slope in the pressure, where 1 Å³ is 6.24 meV/GPa. It's the crystal's change of volume at a fixed number of sites. An atom's listed neighbours are only its nearest, and may leave out bonds that are over about a tenth longer. A charged defect's values depend on where its electrons go, and have the Fermi level tied to the valence band's top unless they name the conduction band. Where a strain splits either edge, dipoles and slopes take its mean. The barrier is the saddle's energy over the lowest form's, which needn't lie beside it, and leaves out the defect's formation. The migration dipole is the saddle's less the mean over the lowest form's orientations, and a positive migration volume means that pressure raises the barrier. Under biaxial strain the crystal is a film on the named plane with a free face, and under uniaxial stress a bar along the named direction with free sides, both by linear elasticity. Slopes are for the printed orientation under each equivalent plane or direction. The series takes at each sign the one that lowers the energy most, as if the defect could turn, and does so for the form and the saddle separately, so it gives the easiest copy of this hop, which needn't be enough for long-range travel. The barrier's slopes hold only while a strain splits the lowest form's orientations by less than kT.", "notes": ["This charge needn't be the stable one at a given Fermi level.", "Without strain, one such path runs only along one line, or any equivalent one, and the search found none as low that spreads further."], "host_crystal": {"space_group": "I4_1/amd", "a_b_c_Å": {"r²SCAN": [6.623, 6.623, 5.988], "HSE06": [6.616, 6.616, 5.966], "PBEsol": [6.616, 6.616, 5.976]}, "volume_per_atom_Å3": {"r²SCAN": 10.94, "HSE06": 10.88, "PBEsol": 10.9}, "bulk_modulus_GPa": {"r²SCAN": 223, "HSE06": 223, "PBEsol": 217}, "elastic_constants_in_r²SCAN_GPa": {"C11": 417, "C12": 66, "C13": 154, "C33": 480, "C44": 110, "C66": 49}, "band_gap_eV": {"r²SCAN": 5.24, "HSE06": 6.49, "PBEsol": 4.7}, "gap_under_pressure_meV_per_GPa": {"r²SCAN": 27.6, "HSE06": 27.5, "PBEsol": 25.8}}, "lowest_form": {"charge": 3, "net_spin_μB": 0, "structure_in_r²SCAN": {"point_group_within_0.1_Å": "2", "in_words": "One Ga lies between the sites, with 6 O at 1.88 to 2.06 Å and 2 Si at 2.55 Å. The host's other largest moves are O by 0.37 Å and O by 0.37 Å.", "nearest_atoms_Å": ["Ga 0.00 0.00 0.00", "O 1.82 -0.30 0.31", "O -1.83 -0.31 -0.30", "O 0.41 1.58 -1.13", "O -0.40 1.58 1.13", "O 0.37 -1.36 -1.49", "O -0.37 -1.36 1.50", "Si -1.81 -1.63 0.75", "Si 1.81 -1.63 -0.74"]}, "Bader_charges_and_volumes_in_r²SCAN": "Ga +1.97 e and 6.6 Å³; the perfect host's O -1.52 e and 13.3 Å³; the perfect host's Si +3.32 e and 2.8 Å³; the perfect host's Zr +2.77 e and 9.6 Å³", "elastic_dipole_eV": {"r²SCAN": [21.9, 12.0, 11.7, 0.0, -0.4, 0.0], "HSE06": [21.8, 11.5, 13.1, 0.0, -0.6, 0.0], "PBEsol": [19.9, 10.9, 12.9, 0.0, -1.0, 0.0]}, "relaxation_volume_Å3": {"r²SCAN": 11.4, "HSE06": 11.4, "PBEsol": 11.0}, "relaxation_volume_with_the_Fermi_level_at_the_conduction_band_Å3": {"r²SCAN": 24.6, "HSE06": 24.7, "PBEsol": 23.4}}, "saddle": {"charge": 3, "net_spin_μB": 0, "structure_in_r²SCAN": {"point_group_within_0.1_Å": "2", "in_words": "One Ga lies between the sites, with 4 O at 1.82 to 1.88 Å and 1 Si at 2.50 Å. The host's other largest moves are Zr by 0.33 Å.", "nearest_atoms_Å": ["Ga 0.00 0.00 0.00", "O 1.72 -0.37 0.47", "O -0.38 1.72 -0.48", "O -1.57 -0.39 0.94", "O -0.38 -1.57 -0.95", "Si -1.76 -1.77 -0.01", "Zr 1.96 1.96 0.00"]}, "Bader_charges_and_volumes_in_r²SCAN": "Ga +1.93 e and 7.3 Å³", "elastic_dipole_eV": {"r²SCAN": [19.9, 19.9, 12.4, -0.5, 0.5, -0.2], "HSE06": [19.7, 19.7, 13.5, -0.5, 0.5, -0.2], "PBEsol": [18.2, 18.2, 13.2, -0.8, 0.8, -0.2]}, "relaxation_volume_Å3": {"r²SCAN": 13.2, "HSE06": 13.2, "PBEsol": 12.6}, "relaxation_volume_with_the_Fermi_level_at_the_conduction_band_Å3": {"r²SCAN": 26.4, "HSE06": 26.5, "PBEsol": 25.1}}, "hop": {"largest_moves_between_its_ends": "Ga by (-0.1, 0.1, -1.5) Å", "barrier_eV": {"r²SCAN": 0.29, "HSE06": 0.28, "PBEsol": 0.27}, "migration_dipole_eV": {"r²SCAN": [2.9, 2.9, 0.6, -0.5, 0.5, -0.2], "HSE06": [3.0, 3.0, 0.4, -0.5, 0.5, -0.2], "PBEsol": [2.7, 2.7, 0.3, -0.8, 0.8, -0.2]}, "migration_volume_Å3": {"r²SCAN": 1.8, "HSE06": 1.8, "PBEsol": 1.6}, "slopes_of_the_barrier": {"meV_per_%_of_biaxial_strain": {"(0 0 1)": {"r²SCAN": -55, "HSE06": -57, "PBEsol": -53}}, "meV_per_%_of_strain_under_uniaxial_stress": {"[1 0 0], [0 1 0]": {"r²SCAN": -26, "HSE06": -27, "PBEsol": -25}}}, "classical_rates_with_an_assumed_prefactor_of_1e13_per_s": {"at_400_°C": {"log10_of_hops_per_s": {"r²SCAN": 10.9, "HSE06": 10.9, "PBEsol": 11.0}, "factor_at_1_GPa_of_pressure": {"r²SCAN": 0.83, "HSE06": 0.83, "PBEsol": 0.84}, "range_of_the_methods_in_decades": 0.1}}}, "agreement_of_the_methods": "Each of the defect's volumes and slopes has 3 methods. Of the 7 that aren't close to zero, they agree on every sign, and their range is a median 5% of the largest size.", "series_in_r²SCAN": {"hydrostatic_pressure": {"volume_change_%": [-1.5, 0.0, 1.5], "pressure_GPa": [3.48, 0.0, -3.21], "lowest_form": {"mean_distance_from_Ga_to_its_6_nearest_O_Å": [1.965, 1.972, 1.978]}, "saddle": {"mean_distance_from_Ga_to_its_4_nearest_O_Å": [1.845, 1.848, 1.851]}, "barrier_eV": [0.323, 0.286, 0.25]}, "biaxial_strain_on_(0 0 1)": {"strain_%": [-2.0, -1.0, 0.0, 1.0, 2.0], "stress_GPa": [-8.51, -4.05, 0.0, 3.64, 6.89], "volume_change_per_unit_strain": 1.36, "lowest_form": {"mean_distance_from_Ga_to_its_6_nearest_O_Å": [1.956, 1.963, 1.972, 1.98, 1.989]}, "saddle": {"mean_distance_from_Ga_to_its_4_nearest_O_Å": [1.837, 1.842, 1.848, 1.854, 1.862]}, "barrier_eV": [0.403, 0.342, 0.286, 0.233, 0.18]}, "uniaxial_stress_along_[1 0 0]_unless_another_is_named": {"strain_%": [-1.0, 0.0, 1.0], "stress_GPa": [-3.81, 0.0, 3.53], "volume_change_per_unit_strain": 0.65, "lowest_form": {"direction": ["[0 1 0]", null, "[1 0 0]"], "mean_distance_from_Ga_to_its_6_nearest_O_Å": [1.966, 1.972, 1.973]}, "saddle": {"mean_distance_from_Ga_to_its_4_nearest_O_Å": [1.845, 1.848, 1.851]}, "barrier_eV": [0.365, 0.286, 0.313]}}, "run_times": ["r²SCAN relaxation and search for lower states of the perfect supercell, in the DFT code (180 atoms): 416 s on 8 vCPUs (AMD EPYC).", "r²SCAN relaxation and search for lower states, in the DFT code (181 atoms): 850 s on 8 vCPUs (Intel Xeon).", "r²SCAN relaxations and searches for lower states under strain of the perfect supercell, in the DFT code, 4 runs (180 atoms): 612 to 976 s each on 8 vCPUs (AMD EPYC).", "r²SCAN relaxations and searches for lower states under strain, in the DFT code (181 atoms): 6,307 s on 8 vCPUs (Intel Xeon).", "r²SCAN saddle search and search for lower states, in the DFT code (181 atoms): 780 s on 8 vCPUs (AMD EPYC).", "r²SCAN saddle searches and searches for lower states under strain, in the DFT code (181 atoms): 2,222 s on 8 vCPUs (AMD EPYC 9755).", "HSE06 relaxation and search for lower states of the perfect supercell, in the DFT code (180 atoms): 40 s on one H100.", "HSE06 relaxation and search for lower states, in the DFT code (181 atoms): 37 s on one H100.", "HSE06 saddle search and search for lower states, in the DFT code (181 atoms): 36 s on one H100.", "PBEsol relaxation and search for lower states of the perfect supercell, in the DFT code (180 atoms): 130 s on 8 vCPUs (AMD EPYC).", "PBEsol relaxation and search for lower states, in the DFT code (181 atoms): 174 s on 8 vCPUs (AMD EPYC 9755).", "PBEsol saddle search and search for lower states, in the DFT code (181 atoms): 167 s on 8 vCPUs (AMD EPYC 9755)."]}